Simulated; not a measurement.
{"material": "amorphous SiO₂/largely crystalline HfO₂ with an oxide layer of 75% Ac and 25% Ga", "family": "dipole layers between amorphous silica and largely crystalline hafnia", "design": {"dopant": "Ac", "codopant": "Ga", "share": 25}, "added_cations_1e14_per_cm2": {"Ac": 5.44, "Ga": 1.81}, "method": "Learned potentials made this structure. NEP89 quenched the two films, and PET-MAD relaxed them, and then, with every mass set to 25 u, melted the middle of the stack at 5000 K, held it at 3200 K for 4.5 ps, cooled it to 1400 K in 9 ps and then to 100 K, and relaxed it. r²SCAN at 500 eV (PAW, Γ point, dipole correction) then relaxed it for up to 12 steps, towards 0.12 eV/Å. Atoms tagged 0 stayed where the potentials put them, and those tagged 2 moved as one body. The undoped stacks' and crystalline oxides' values were calculated beforehand in the DFT code, with the same PAW files. A threshold shift is the vacuum step of a blank, which is the same stack with a layer of HfO₂, less this stack's.", "check_against_measurements": "This method missed its check: for six elements, differences between mean shifts were 0.32 V off, where 0.25 was allowed and predicting no change gives 0.44. That supports a large change's direction, and not its size. The other quantities are unchecked. No measured shift was compared for Ac. No measured shift was compared for Ga.", "limits": "There is no silicon channel, gate metal or fixed charge, and the layer was put at the interface by hand. The potentials have no explicit long-range electrostatics. PET-MAD's energies favour large dipoles more than r²SCAN's do, so it probably exaggerates differences between layers. The slab's free faces can set its gap. The melt's height is fixed by an assumed volume for each oxide, which the added thickness mostly repeats.", "note": "This is one small glass. Its step scatters from glass to glass by 0.6 to 1.2 V, depending on the layer, so only the mean of many is a prediction. A state's shares are as the DFT code divides it among the atoms, and another division would give other shares.", "zero_of_the_shifts": "The blank only adds HfO₂ to HfO₂, which should shift nothing, yet its vacuum step lies 0.26 ± 0.05 V from that of the stack with no layer, for an unknown cause. So the zero of these shifts is unsure by about that much, and those from the blank were mostly more negative than the measured ones.", "threshold_shift_of_all_cells_V": {"mean": -0.491, "standard_error": 0.072, "cells": 126, "mean_from_the_stack_with_no_layer": -0.238}, "r2SCAN": {"vacuum_step_hafnia_less_silica_eV": -1.621, "slab_gap_eV": 3.473, "highest_filled_state_shares": {"O": 0.83, "Si": 0.0, "Hf": 0.0, "Ga": 0.0, "Ac": 0.17}, "lowest_empty_state_shares": {"O": 0.48, "Si": 0.01, "Hf": 0.43, "Ga": 0.01, "Ac": 0.06}, "threshold_shift_V": -0.764, "largest_force_left_eV_per_angstrom": 0.107, "dopants": {"Ac": {"effective_coordination_number": 4.84, "oxygen_bond_angstrom": 2.497, "share_of_its_oxygens_on_Si": 0.5, "share_of_its_oxygens_on_Hf": 0.46}, "Ga": {"effective_coordination_number": 3.9, "oxygen_bond_angstrom": 1.824, "share_of_its_oxygens_on_Si": 0.62, "share_of_its_oxygens_on_Hf": 0.25}}, "Si_O_Si_bridges": 41, "oxygens_on_one_Si": 14, "O_O_bonds": 0}, "structure_from_the_learned_potentials": {"cell_angstrom": [10.5, 10.5, 30.0], "elements": "O Si Si Si O O O Si O O O Si Si O Si O Si Si Si O Si O O Si O O O Si Si O O O O O Si O O Si O O Si O O O O Si O O Si O O O O Si O Si O O O Si Si O O Si O O O O O O O O Hf O O Hf O O O O Hf O O Hf Hf O Hf O O O Hf O Hf O O O O O Hf O Hf O O O Hf O O Hf O O Hf Hf O O Hf O O O O Hf Hf O O O O Hf O Hf O O Hf O O O Hf O O O Hf O Hf O O Hf O Ga O O O Ac O Ac Ac O O O O Ga Ac Ac O O O Ac", "tags": "11100011111001000110111001011001110001011000001100101011000001110010000121212211121221122211111221212111221211112122221122111122221211222222112111111111111111111111", "positions_angstrom": [[3.551, 2.949, 12.444], [4.049, 4.261, 11.67], [6.381, 7.4, 9.3], [1.159, 3.825, 6.132], [6.919, 7.622, 6.147], [6.469, 1.469, 6.369], [10.068, 4.158, 10.084], [8.849, 3.598, 11.014], [10.049, 0.796, 10.354], [7.747, 0.572, 11.413], [4.18, 10.009, 11.512], [8.874, 3.632, 6.457], [10.361, 4.846, 8.632], [6.901, 7.017, 15.523], [3.841, 4.795, 5.935], [1.033, 4.197, 7.718], [7.846, 0.888, 7.046], [7.201, 1.259, 10.016], [4.748, 9.964, 10.003], [4.77, 3.497, 5.536], [6.851, 5.656, 11.832], [1.659, 9.834, 10.624], [4.553, 7.104, 14.0], [8.081, 8.376, 7.031], [1.217, 0.791, 8.368], [6.89, 6.835, 12.923], [1.856, 8.238, 7.549], [2.342, 6.406, 16.332], [0.624, 10.387, 9.571], [8.982, 2.022, 6.75], [10.392, 9.069, 9.001], [8.222, 4.788, 11.899], [5.543, 8.568, 10.014], [5.611, 4.627, 12.023], [2.26, 1.358, 7.266], [3.602, 4.779, 7.534], [3.718, 9.927, 8.759], [9.325, 0.868, 11.794], [2.317, 4.683, 5.343], [7.667, 2.822, 10.179], [5.109, 1.873, 16.422], [7.567, 8.204, 8.59], [1.594, 2.268, 6.117], [10.159, 4.002, 5.505], [4.715, 6.122, 5.614], [6.066, 3.047, 6.419], [2.222, 6.103, 14.702], [5.619, 0.87, 10.0], [0.318, 7.854, 8.025], [0.245, 6.421, 8.798], [2.249, 7.972, 12.94], [8.157, 9.908, 6.49], [4.52, 2.757, 17.696], [4.162, 3.597, 8.477], [9.459, 2.512, 12.098], [6.125, 7.545, 14.2], [7.372, 3.883, 5.895], [3.384, 2.216, 8.078], [7.768, 0.681, 8.632], [3.17, 9.232, 7.382], [5.41, 7.195, 6.624], [3.994, 4.032, 10.036], [6.843, 6.306, 10.36], [3.103, 6.672, 13.427], [5.585, 6.609, 8.139], [2.811, 0.039, 6.489], [6.214, 9.183, 14.273], [9.612, 7.793, 6.904], [8.996, 4.578, 7.78], [4.389, 8.449, 6.692], [5.712, 3.369, 7.991], [4.615, 10.46, 18.972], [4.264, 0.011, 24.228], [9.658, 5.261, 20.734], [5.737, 0.012, 22.843], [3.184, 0.035, 20.523], [2.972, 8.768, 24.601], [8.257, 7.01, 22.649], [7.157, 8.67, 21.013], [4.349, 8.792, 20.834], [3.699, 9.536, 17.279], [8.26, 3.511, 22.65], [7.224, 7.0, 18.967], [4.265, 3.511, 24.231], [6.849, 5.264, 23.135], [1.991, 2.836, 16.209], [0.611, 5.385, 19.201], [5.732, 7.012, 22.841], [0.166, 1.761, 24.651], [0.165, 8.762, 24.654], [6.007, 1.641, 19.176], [9.696, 4.0, 18.548], [8.549, 3.535, 20.383], [7.147, 1.749, 20.907], [1.847, 5.252, 20.974], [3.011, 0.012, 22.643], [5.412, 8.76, 24.656], [9.847, 10.159, 18.714], [9.517, 3.511, 24.232], [1.845, 8.886, 20.984], [1.598, 5.266, 23.129], [1.9, 1.675, 20.932], [9.695, 8.771, 20.849], [2.438, 0.285, 13.549], [1.602, 1.763, 23.128], [0.481, 7.015, 22.838], [4.716, 7.009, 19.14], [6.852, 1.761, 23.136], [4.404, 1.936, 20.425], [9.589, 1.839, 20.238], [5.85, 8.707, 19.451], [8.565, 7.04, 20.561], [5.737, 3.512, 22.844], [7.101, 5.339, 20.97], [1.601, 8.764, 23.127], [0.486, 0.013, 22.838], [0.163, 5.263, 24.654], [5.41, 5.263, 24.657], [5.276, 2.614, 15.045], [3.025, 3.405, 20.607], [9.514, 7.012, 24.231], [8.263, 0.005, 22.651], [4.359, 4.969, 20.459], [7.184, 10.376, 19.095], [2.533, 8.07, 16.431], [8.637, 0.051, 20.488], [3.009, 3.514, 22.647], [9.519, 0.009, 24.23], [8.223, 5.264, 24.605], [8.226, 1.764, 24.606], [0.59, 8.705, 19.362], [2.969, 5.268, 24.6], [4.073, 0.575, 16.109], [6.904, 3.577, 19.003], [6.85, 8.762, 23.134], [3.005, 7.021, 22.645], [0.484, 3.514, 22.839], [2.973, 1.765, 24.6], [4.262, 7.014, 24.229], [5.413, 1.761, 24.657], [3.28, 6.954, 20.567], [2.046, 3.771, 18.841], [8.223, 8.761, 24.607], [5.969, 5.391, 19.36], [0.978, 5.825, 17.019], [2.507, 9.599, 12.133], [9.489, 8.135, 15.806], [3.184, 5.555, 12.237], [5.486, 8.765, 17.355], [0.849, 2.692, 14.178], [0.074, 0.861, 15.787], [7.563, 9.43, 16.315], [0.42, 1.768, 17.955], [6.453, 1.282, 17.1], [9.84, 4.163, 14.923], [2.141, 10.088, 18.642], [1.938, 7.087, 19.126], [3.051, 3.837, 17.22], [4.731, 1.07, 13.348], [0.641, 9.356, 14.738], [3.592, 5.54, 16.927], [9.896, 7.073, 18.911], [9.919, 0.077, 13.022], [9.047, 5.778, 16.227]]}, "structure_after_r2SCAN": {"cell_angstrom": [10.5, 10.5, 30.0], "elements": "O Si Si Si O O O Si O O O Si Si O Si O Si Si Si O Si O O Si O O O Si Si O O O O O Si O O Si O O Si O O O O Si O O Si O O O O Si O Si O O O Si Si O O Si O O O O O O O O Hf O O Hf O O O O Hf O O Hf Hf O Hf O O O Hf O Hf O O O O O Hf O Hf O O O Hf O O Hf O O Hf Hf O O Hf O O O O Hf Hf O O O O Hf O Hf O O Hf O O O Hf O O O Hf O Hf O O Hf O Ga O O O Ac O Ac Ac O O O O Ga Ac Ac O O O Ac", "tags": "11100011111001000110111001011001110001011000001100101011000001110010000121212211121221122211111221212111221211112122221122111122221211222222112111111111111111111111", "positions_angstrom": [[3.674, 2.856, 12.423], [4.107, 4.196, 11.674], [6.387, 7.392, 9.298], [1.159, 3.825, 6.132], [6.919, 7.622, 6.147], [6.469, 1.469, 6.369], [10.085, 4.14, 10.072], [8.868, 3.587, 11.01], [10.025, 0.799, 10.329], [7.749, 0.562, 11.419], [4.199, 9.996, 11.496], [8.874, 3.632, 6.457], [10.361, 4.846, 8.632], [6.951, 6.96, 15.469], [3.841, 4.795, 5.935], [1.033, 4.197, 7.718], [7.846, 0.888, 7.046], [7.208, 1.255, 10.02], [4.76, 9.96, 9.994], [4.77, 3.497, 5.536], [6.884, 5.642, 11.8], [1.657, 9.88, 10.636], [4.582, 7.07, 13.994], [8.081, 8.376, 7.031], [1.217, 0.791, 8.368], [6.896, 6.843, 12.858], [1.856, 8.238, 7.549], [2.424, 6.376, 16.323], [0.62, 10.394, 9.572], [8.982, 2.022, 6.75], [10.392, 9.069, 9.001], [8.27, 4.798, 11.884], [5.543, 8.554, 10.006], [5.667, 4.598, 11.979], [2.26, 1.358, 7.266], [3.602, 4.779, 7.534], [3.718, 9.927, 8.759], [9.334, 0.856, 11.787], [2.317, 4.683, 5.343], [7.67, 2.817, 10.189], [5.379, 1.876, 16.386], [7.567, 8.204, 8.59], [1.594, 2.268, 6.117], [10.159, 4.002, 5.505], [4.715, 6.122, 5.614], [6.066, 3.047, 6.419], [2.217, 6.167, 14.685], [5.629, 0.864, 9.984], [0.318, 7.854, 8.025], [0.245, 6.421, 8.798], [2.31, 7.905, 12.813], [8.157, 9.908, 6.49], [4.743, 2.768, 17.635], [4.162, 3.597, 8.477], [9.467, 2.5, 12.092], [6.162, 7.51, 14.17], [7.372, 3.883, 5.895], [3.384, 2.216, 8.078], [7.768, 0.681, 8.632], [3.17, 9.232, 7.382], [5.41, 7.195, 6.624], [3.995, 4.024, 10.031], [6.881, 6.286, 10.324], [3.143, 6.636, 13.395], [5.585, 6.609, 8.139], [2.811, 0.039, 6.489], [6.26, 9.148, 14.23], [9.612, 7.793, 6.904], [8.996, 4.578, 7.78], [4.389, 8.449, 6.692], [5.712, 3.369, 7.991], [4.786, 10.41, 18.943], [4.464, -0.057, 24.213], [9.844, 5.211, 20.751], [5.937, -0.056, 22.828], [3.345, -0.013, 20.477], [3.172, 8.7, 24.585], [8.457, 6.942, 22.634], [7.323, 8.591, 21.0], [4.513, 8.739, 20.79], [3.861, 9.537, 17.231], [8.46, 3.443, 22.635], [7.403, 6.908, 18.94], [4.465, 3.443, 24.216], [7.049, 5.196, 23.12], [2.165, 2.638, 16.185], [0.784, 5.33, 19.177], [5.932, 6.944, 22.826], [0.366, 1.693, 24.636], [0.365, 8.694, 24.639], [6.187, 1.573, 19.155], [9.83, 3.964, 18.572], [8.735, 3.49, 20.372], [7.304, 1.663, 20.907], [2.024, 5.184, 20.962], [3.211, -0.056, 22.628], [5.612, 8.692, 24.641], [10.013, 10.114, 18.757], [9.716, 3.443, 24.216], [2.016, 8.831, 20.981], [1.798, 5.198, 23.114], [2.081, 1.621, 20.947], [9.873, 8.704, 20.866], [2.505, 0.162, 13.607], [1.802, 1.695, 23.113], [0.681, 6.947, 22.823], [4.899, 6.916, 19.148], [7.052, 1.693, 23.121], [4.554, 1.891, 20.363], [9.744, 1.789, 20.255], [6.008, 8.637, 19.42], [8.745, 6.98, 20.537], [5.936, 3.444, 22.829], [7.278, 5.281, 20.973], [1.801, 8.696, 23.112], [0.686, -0.055, 22.822], [0.363, 5.195, 24.639], [5.61, 5.195, 24.642], [5.601, 2.578, 15.001], [3.182, 3.346, 20.569], [9.714, 6.944, 24.216], [8.463, -0.063, 22.636], [4.54, 4.89, 20.468], [7.346, 10.292, 19.082], [2.657, 8.033, 16.463], [8.808, -0.018, 20.463], [3.209, 3.446, 22.632], [9.719, -0.059, 24.215], [8.423, 5.196, 24.59], [8.426, 1.696, 24.591], [0.758, 8.661, 19.358], [3.169, 5.2, 24.585], [4.369, 0.553, 16.076], [7.084, 3.509, 19.014], [7.05, 8.694, 23.119], [3.205, 6.953, 22.63], [0.684, 3.446, 22.824], [3.173, 1.697, 24.584], [4.462, 6.946, 24.214], [5.613, 1.693, 24.642], [3.46, 6.879, 20.542], [2.217, 3.712, 18.8], [8.423, 8.693, 24.592], [6.148, 5.307, 19.361], [1.082, 5.788, 17.044], [2.542, 9.589, 12.118], [9.565, 7.961, 15.804], [3.234, 5.477, 12.255], [5.597, 8.694, 17.348], [0.872, 2.411, 14.151], [0.131, 0.621, 15.79], [7.706, 9.356, 16.258], [0.475, 1.751, 17.847], [6.694, 1.276, 17.123], [9.937, 3.835, 15.198], [2.315, 10.039, 18.639], [2.119, 7.027, 19.128], [3.186, 3.737, 17.133], [4.874, 0.968, 13.387], [0.725, 9.12, 14.679], [3.672, 5.459, 16.826], [10.077, 7.022, 18.933], [9.968, 0.085, 13.005], [9.072, 5.606, 16.275]]}, "run_times": ["melt and quench of 2 cells with the learned potential PET-MAD, 64 runs (164 atoms): 3,773 to 7,438 s each on 4 vCPUs (AMD EPYC).", "r²SCAN relaxation, 128 runs (164 atoms): 340 to 8,489 s each on 16 vCPUs (AMD EPYC, Intel Xeon).", "HSE06 single point, 4 runs (164 atoms): 819 to 1,460 s each on 16 vCPUs (AMD EPYC)."]}